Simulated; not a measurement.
{"formula": "La2CuScS5", "space_group": "Cmc2_1", "property": "spin–orbit splittings at the band edges", "method": {"name": "r²SCAN with spin–orbit coupling", "program": "dft", "known_error": "In our tests on 11 semiconductors with no atom heavier than tellurium, r²SCAN's split-off energies were typically 5% under the measured ones (in Carrier and Wei, arXiv:cond-mat/0403409), while its gaps are usually too narrow, and its spin splittings have had only one test against measurement (Sakano et al., arXiv:1205.3005)."}, "notes": ["The bands, and so the gap, were made self-consistent with spin–orbit coupling, with no atom moved.", "Coordinates of k are in the reciprocal axes of the conventional cell.", "The remaining notes are on the crystal's structure and ground state.", "r²SCAN puts Cu's and Ag's filled d levels too high, so such a compound's gap is typically 0.6 to 1.1 eV too narrow, and can close."], "caution": "Some of these results are doubtful; see the notes after them.", "values": {"r²SCAN_gap_without_the_coupling_eV": 0.43, "r²SCAN_gap_with_the_coupling_eV": 0.43, "valence_top_at": "Γ", "conduction_bottom_at": "zone-boundary point k = (0, 1, 0)", "valence_spin_splitting_meV": 0, "valence_spin_splitting_coefficient_α_eV_Å": 0.06, "conduction_spin_splitting_meV": 0, "conduction_spin_splitting_coefficient_α_eV_Å": "under 0.05"}, "structure": {"cell": {"a": 3.921, "b": 16.68, "c": 11.655}, "sites": [["La", "4a", 0, 0.1113, 0], ["La", "4a", 0, 0.126, 0.3768], ["Cu", "4a", 0, 0.4381, 0.2381], ["Sc", "4a", 0, 0.1936, 0.6765], ["S", "4a", 0, 0.0477, 0.6367], ["S", "4a", 0, 0.2897, 0.0259], ["S", "4a", 0, 0.3086, 0.3278], ["S", "4a", 0, 0.3511, 0.6846], ["S", "4a", 0, 0.4984, 0.9104]], "relaxed_in": "r²SCAN", "starting_structure": "a calculated one from the Alexandria database"}, "ground_state": {"method": "r²SCAN", "program": "dft", "energy_above_hull_meV_per_atom": 16, "magnetic_order": "none"}, "notes_on_the_results": {"notes": ["r²SCAN's gap with the coupling, 0.43 eV, is well under HSE06's with spin–orbit coupling, 0.90, which can make the spin splittings many times too large.", "Without the coupling, neither edge is a threefold level that lies clear of the other bands, so no split-off energy is given.", "Spins at the valence edge: the band's two branches lie within 1 meV of each other. Near Γ they part by 2αk, with a linear coefficient α of 0.06 eV Å along [1 0 0] and next to nothing across it. The spins keep mostly to one axis, along [0 1 0]. Their component along it makes up 96% of their squared length, with each direction of k weighted by its splitting squared. Rashba's pattern makes up 69% of the spins' squared length, with the same weights.", "Spins at the conduction edge: the band's two branches lie within 1 meV of each other. Near the zone-boundary point k = (0, 1, 0) they have no splitting that is linear in k, or one with a coefficient under 0.05 eV Å. The fit gives about 0.015, which is too small to be resolved here.", "The remaining notes are on the crystal's structure and ground state.", "The crystal lies 16 meV per atom above another structure of this formula, one built by analogy with a form of La₂BiCuS₅, in space group Pnma."]}, "run_times": {"this_property": ["r²SCAN+SOC single point with band energies (18 atoms, 81 k-points, with a search for the band edges over many further k-points): 1.9 min on 16 vCPUs (AMD EPYC)."]}}